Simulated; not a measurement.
{"formula": "KAg2PS4", "space_group": "I-42m", "property": "an insulator's quasiparticle gap, as photoemission measures it", "method": {"name": "G₀W₀, starting from the crystal as relaxed in r²SCAN", "program": "dft", "settings": {"start": "r²SCAN"}, "as_run": ["G₀W₀ from r²SCAN, by the DFT code, on the structure that r²SCAN relaxed in the DFT code, with the screening's full dependence on frequency and without spin–orbit coupling or phonons."], "by_quantity": ["band gap, least direct gap: G₀W₀ from r²SCAN"], "in_general": "One step of many-body perturbation theory corrects a starting functional's band edges for screened exchange and correlation. Excitons, phonons and spin–orbit coupling, which usually lower absorption edges, are left out. Started from r²SCAN it averaged 0.1 eV above 24 simple solids' measured gaps, and started from HSE06 0.3, scattering by 0.2. Those tests extrapolated the basis, where this calculation takes the DFT code's correction for it, and their errors needn't hold where compact d or f levels form a band edge. The DFT code calculates the quasiparticle levels. Our own scripts extrapolate them in k-points, apply the DFT code's correction for the incomplete basis, interpolate the corrections onto the crystal's denser bands, and for heavy atoms may estimate spin–orbit coupling from its effect in r²SCAN."}, "notes": ["G₀W₀ from r²SCAN, by the DFT code, on the structure that r²SCAN relaxed in the DFT code, with the screening's full dependence on frequency and without spin–orbit coupling or phonons."], "caution": "Some of these results are doubtful; see the notes after them.", "structure": {"cell": {"a": 6.632, "c": 8.247}, "sites": [["K", "2a", 0, 0, 0], ["Ag", "4d", 0, 0.5, 0.25], ["P", "2b", 0, 0, 0.5], ["S", "8i", 0.1813, 0.1813, 0.3601]], "relaxed_in": "r²SCAN", "starting_structure": "a measured one from the Crystallography Open Database"}, "values": {"band_gap_by_G₀W₀_from_r²SCAN_in_eV": 2.66, "least_direct_gap_by_G₀W₀_from_r²SCAN_in_eV": 3.34, "excess_of_the_least_direct_gap_over_the_band_gap_by_G₀W₀_from_r²SCAN_in_eV": 0.69}, "notes_on_the_results": {"notes": ["Band gap by G₀W₀: 2.66 eV, indirect, from the zone-boundary point k = (0, 0, 1) to Γ. The least direct gap is 3.34 eV, at the zone-boundary point k = (0, 0, 1). Here k is in the reciprocal axes of the conventional cell.", "In r²SCAN, G₀W₀'s two edge states lie 1.61 eV apart. With bare exact exchange in place of r²SCAN's exchange and correlation they would lie 8.7 eV apart, so screening takes back 6.1 eV. The quasiparticles' weights Z are 0.77 at the top and 0.80 at the bottom.", "Convergence: 32 k-points, with the screening and the empty bands cut off at 100 eV, give an unconverged 2.31 eV between the final edge states. Extrapolating the mesh, from 16 and 32 points, changes that by 0.00 eV. The DFT code's own correction for the incomplete basis, taken from two further runs on that finer mesh, one without it and one with it and with the program's own choice of bands and screening cutoff, changes those states' separation by +0.35 eV. The numerical error is about ±0.25 eV, mostly from the basis. That error's share from the basis isn't measured for this crystal, but is taken as 40% of the correction, and at least 0.25 eV.", "The compact d levels of Ag converge very slowly with the basis in GW, so where they form a band edge, the gap rests on the DFT code's correction for that basis, and may be off by a few tenths of an eV. Spin–orbit coupling changes r²SCAN's gap by under 0.02 eV."], "on_the_method": {"caveats": ["The compact d levels of Ag converge very slowly with the basis in GW, so where they form a band edge, the gap rests on the DFT code's correction for that basis, and may be off by a few tenths of an eV.", "The numerical error is about ±0.25 eV, mostly from the basis. That error's share from the basis isn't measured for this crystal, but is taken as 40% of the correction, and at least 0.25 eV."], "uncertainty_of_the_calculation": {"band gap": "0.25 eV"}}}, "run_times": {"this_calculation": ["G₀W₀@r²SCAN quasiparticle energies with their ground state, 2 runs (8 atoms, 450 bands, 100 eV screening cutoff): 11 s (16 k-points) and 20 s (32 k-points) on 4 vCPUs (AMD EPYC).", "G₀W₀@r²SCAN quasiparticle energies without the basis correction, with their ground state (8 atoms, 32 k-points, 450 bands, 100 eV screening cutoff): 82 s on 4 vCPUs (Intel Xeon).", "G₀W₀@r²SCAN quasiparticle energies with the basis correction, with their ground state (8 atoms, 32 k-points, 270 bands, 101 eV screening cutoff): 76 s on 4 vCPUs (Intel Xeon).", "r²SCAN single point with band energies (8 atoms, 75 k-points, bands at 5 k-points): 7 s on 4 vCPUs (Intel Xeon).", "r²SCAN+SOC single point with band energies (8 atoms, 75 k-points, with a search for the band edges over many further k-points): 7 s on 16 vCPUs (AMD EPYC).", "Together these used 15 vCPU-minutes."]}}